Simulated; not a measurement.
{"formula": "Sc6HfZr2", "space_group": "C2/m", "property": "Bader charges", "method": {"name": "r²SCAN, with Bader's analysis of the density", "program": "our DFT code", "known_error": "In our tests on over 100 crystals, our DFT code's and VASP's mean charges of an element differed by 0.01 e in the median, and by about 0.3 e at most, in perchlorates, where our DFT code's match a calculation with all the electrons."}, "notes": ["A Bader charge is not an oxidation state: in a salt it's usually smaller, and in an alloy it also counts how the atoms share the space.", "Our own script averages the atoms' charges, and gives any maximum of the density on a bond between two like atoms of a non-metal or metalloid to those atoms.", "Electrons between the atoms, as in an electride, count as an atom's unless the density has a maximum there.", "The values leave out spin–orbit coupling."], "caution": "Some of these results are doubtful; see the notes after them.", "values": {"mean_charges_e": {"Sc": null, "Hf": -1.64, "Zr": -1.07}, "mean_basin_volumes_Å3": {"Sc": 18.1, "Hf": 36.2, "Zr": 32.7}, "electrons_outside_the_atoms_per_formula_unit": null}, "structure": {"cell": {"a": 15.908, "b": 3.253, "c": 10.901, "beta": 129.62}, "sites": [["Sc", "4i", 0.0342, 0, 0.7421], ["Sc", "4i", 0.3005, 0, 0.9253], ["Sc", "4i", 0.3672, 0, 0.4085], ["Hf", "2a", 0, 0, 0], ["Zr", "4i", 0.3351, 0, 0.6697]], "relaxed_in": "r²SCAN", "starting_structure": "a calculated one from the Alexandria database"}, "ground_state": {"method": "r²SCAN", "program": "our DFT code", "energy_above_hull_meV_per_atom": 39, "magnetic_order": "ferromagnetic", "kind_of_order_is_decided_in_this_method": false}, "notes_on_the_results": {"notes": ["The density has maxima away from the nuclei, whose 0.79 electrons per formula unit belong to no atom.", "Some are so faint that a small change of the density could remove them. Sc has +0.76 e with them and about +0.63 without, so its charge is not settled.", "The basins leave out 3% of the cell, where the density is under 0.001 electrons per bohr³ or belongs to no atom.", "The remaining notes are on the crystal's structure and ground state.", "The magnetic order is undecided, since the lowest states are too close to rank with confidence. DFT often gives a metal weak moments that the real one lacks, so this one's may not be real."]}, "run_times": {"this_property": ["Our DFT code, r²SCAN single point with Bader charges (9 atoms, 600 k-points, spin-polarised): 79 s on 16 vCPUs (AMD EPYC)."]}}